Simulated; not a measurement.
{"formula": "Hf6O", "space_group": "P-31m", "property": "optical response and colour of a metal", "method": {"name": "r²SCAN", "program": "dft", "known_error": "In our tests on 21 metals, its reflectance near 633 nm missed the measured one by 4 percentage points in the median, but by 19 to 28 in copper, TiN and AuAl₂, and in an earlier test by 38 in VN."}, "notes": ["The spectrum is that of independent particles, without local fields or spin–orbit coupling. The free electrons' damping isn't calculated, but taken as 0.1 eV. The transitions between bands are smeared by 0.1 eV, and their lifetimes, which would smooth peaks and dips, are left out.", "A reflectance is a flat surface's at normal incidence, and the colour is that of its mirror reflection in daylight. They and ε are means over polarisations. The film is free-standing and has that mean ε, and the sunlight is AM1.5G. The sphere is far smaller than the wavelength, and a value for a range is a mean over photon energy. The dip is the lowest clear local minimum from 390 to 750 nm, and its place is only rough.", "The lowest plasmon is taken as the first energy at which ε₁ rises through zero with an ε₂ under 2, or under 5 if that zero is sharp. The strongest peak of energy loss can lie far higher. Over 8 eV ε₁ often grazes zero, so the plasmon can be many eV wide, and another zero could have counted. Its energy hasn't been tested against measurement."], "caution": "The crystal's structure or ground state is in some doubt; see the notes after the results.", "values": {"unscreened_plasma_energy_of_free_electrons_eV": 3.14, "least_unscreened_plasma_energy_over_polarisations_eV": 2.54, "polarisation_of_plasmon_and_onset": "along c", "lowest_plasmon_eV": 9.32, "interband_onset_eV": null, "reflectance_percent": {"450 nm": 53, "550 nm": 54, "633 nm": 50, "650 nm": 50}, "permittivity_at_633_nm": {"ε1": 7.1, "ε2": 21}, "dip_in_reflectance": {"wavelength_nm": 620, "reflectance_percent": 50}, "interband_ε2": {"0.5 eV": 31, "0.75 eV": 43, "1 eV": 33, "1.25 eV": 27, "1.5 eV": 23, "2 eV": 21, "3 eV": 17, "5 eV": 6.7}, "colour_CIELAB": {"L*": 78, "a*": -3, "b*": 0, "C*": 3}, "sunlight_absorbed_by_an_opaque_piece_percent": 45, "daylight_through_a_10_nm_film_percent": 20, "width_of_hyperbolic_range_eV": 0.0, "absorption_of_a_small_sphere_in_water_um2_per_um3": {"400 to 700 nm": 12, "700 to 1350 nm": 4.8}, "mean_interband_ε2_from_800_to_2500_nm": 32}, "structure": {"cell": {"a": 5.555, "c": 5.096}, "sites": [["Hf", "6k", 0.3325, 0, 0.2569], ["O", "1a", 0, 0, 0]], "relaxed_in": "r²SCAN", "starting_structure": "a guess, made by putting other elements into another crystal's structure, and relaxing or resizing it with learned potentials"}, "ground_state": {"method": "r²SCAN", "program": "dft", "energy_above_hull_meV_per_atom": 10, "magnetic_order": "none"}, "notes_on_the_results": {"notes": ["The free electrons' plasma energy is 3.14 eV (2.5 across c and 4.1 along c). The plasmon is given for light polarised along c, where the crystal conducts best. That polarisation's ε₁ first rises through zero at 0.49 eV, but with an ε₂ of 28 that is too damped to count as a plasmon. The lowest zero that is sharp, or has little loss, is the plasmon at 9.32 eV.", "Up to 8 eV, the mean ε₂ of the transitions between bands has a local peak of 43 at 0.8 eV. For light polarised along c, the ε₂ of the transitions between bands is already over 1 at 0.3 eV, the lowest energy that is looked at, so no onset is given. A clear window, in which it stays under 1 just above the plasmon, is looked for only where the plasmon lies under 5 eV.", "The absorption of a small sphere of it in water has no strong, clear peak between 0.5 and 5 eV, but rises to 72 μm² per μm³ by 5 eV. The sphere's plasmon needs ε₁ near −3.5 and a small ε₂.", "From 0.83 eV to 1.69 eV, ε₁ is negative for one polarisation and positive for another, and that is the widest of several such stretches. But to count as hyperbolic it has to be larger in size than ε₂ in both, and no such range is 0.05 eV wide. Within that stretch it comes nearest at 1.36 eV, where ε is 9.9 + 24i across c and −6.7 + 28i along c.", "The remaining notes are on the crystal's structure and ground state.", "The crystal lies 10 meV per atom above another structure of this formula, one built by analogy with a form of Ti₆O, in space group P-31c."]}, "run_times": {"this_property": ["r²SCAN single point with independent-particle optics (7 atoms, 576 k-points, 152 bands, k·p interpolation between the k-points): 2.1 min on 4 vCPUs (AMD EPYC)."]}}